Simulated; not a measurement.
{"series": "Capture at the (-2/-3) level of Ag on a group-IV site, in several hosts", "what_changes": "the host", "about": "These values are gathered from the members' own records, and the series may have further members that aren't given here. A pair of members is compared in the methods that have both. The methods disagree on it if two put it in opposite orders, each by more than any stated margin, and it's otherwise too close to tell if one is within that margin. Signs are counted likewise. A percentage is null where the mean size is within the margin. Agreement between methods doesn't show that they're right.", "quantities": [{"quantity": "the level above the valence band, in eV", "methods_and_checks": ["DFT, in supercells of 120 to 224 sites, with the screened hybrid HSE06, r²SCAN with 1/ε∞ of exact exchange (DD-r²SCAN), the middle-range hybrid HISS and plain r²SCAN. Each has its own band edges and its own curves, along the line between the two charges' minima. A small v is a vacancy. HSE06's levels passed their lab check, missing 55 measured ones, mostly in Si, Ge and GaN, by 0.13 eV on average (10% of the gap), while HISS's and r²SCAN's failed it. HSE06's differences within a host missed by 0.14 eV, nearly their own mean size, its only three in oxides were about 0.4 eV too shallow, and no gate oxide or silicon nitride was checked."], "members": [{"member": "Ag_Ge in germanium", "note": "It's outside the gap in DD-r²SCAN and r²SCAN.", "HSE06": 0.77, "DD-r²SCAN": 0.75, "HISS": 0.91, "r²SCAN": 0.64}, {"member": "Ag_Si in 4H-SiC", "note": "It lies on the hexagonal site of Si. Its own record has further notes.", "HSE06": 2.52, "DD-r²SCAN": 2.7, "HISS": 2.82, "r²SCAN": 2.22}], "agreement": {"margin": 0.03, "all methods": {"on_each_member's_sign": {"agree": 2, "disagree": 0}, "on_each_pair's_order": {"agree": 1, "disagree": 0}}, "DD-r²SCAN against HSE06": {"on_each_member's_sign": {"agree": 2, "disagree": 0}, "on_each_pair's_order": {"agree": 1, "disagree": 0}, "mean_absolute_difference_as_percent_of_the_mean_size": 6.1, "mean_absolute_difference_in_changes_between_members_as_percent_of_their_mean_size": 11.4}, "HISS against HSE06": {"on_each_member's_sign": {"agree": 2, "disagree": 0}, "on_each_pair's_order": {"agree": 1, "disagree": 0}, "mean_difference": 0.22, "mean_absolute_difference_as_percent_of_the_mean_size": 13.4, "mean_absolute_difference_in_changes_between_members_as_percent_of_their_mean_size": 9.1}, "r²SCAN against HSE06": {"on_each_member's_sign": {"agree": 2, "disagree": 0}, "on_each_pair's_order": {"agree": 1, "disagree": 0}, "mean_difference": -0.215, "mean_absolute_difference_as_percent_of_the_mean_size": 13.1, "mean_absolute_difference_in_changes_between_members_as_percent_of_their_mean_size": 9.7}}}, {"quantity": "the mean of the two charges' relaxation energies, in eV", "methods_and_checks": ["DFT, in supercells of 120 to 224 sites, with the screened hybrid HSE06, r²SCAN with 1/ε∞ of exact exchange (DD-r²SCAN), the middle-range hybrid HISS and plain r²SCAN. Each has its own band edges and its own curves, along the line between the two charges' minima. A small v is a vacancy. These missed their lab check: 20 in HSE06, mostly in GaN, were too large by 0.17 eV on average (53% of their mean), as an offset and not a factor, though changes within a host were good to 28%."], "members": [{"member": "Ag_Ge in germanium"}, {"member": "Ag_Si in 4H-SiC", "note": "It lies on the hexagonal site of Si. Its own record has further notes.", "HSE06": 0.27, "DD-r²SCAN": 0.28, "HISS": 0.3}]}, {"quantity": "the classical barrier to capturing an electron, in eV, where the level is in the gap and the curves give one under 2.5", "methods_and_checks": ["DFT, in supercells of 120 to 224 sites, with the screened hybrid HSE06, r²SCAN with 1/ε∞ of exact exchange (DD-r²SCAN), the middle-range hybrid HISS and plain r²SCAN. Each has its own band edges and its own curves, along the line between the two charges' minima. A small v is a vacancy. These missed their lab check: half of 16 in HSE06 were 0.12 to 2.3 eV where the measured activation energy is under 0.09, so a high one doesn't show that the real capture is slow."], "members": [{"member": "Ag_Ge in germanium", "HSE06": 0.01, "HISS": 0.01}, {"member": "Ag_Si in 4H-SiC", "note": "It lies on the hexagonal site of Si. Its own record has further notes.", "r²SCAN": 0.02}]}]}